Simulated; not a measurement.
{"material": "amorphous SiO₂/largely crystalline HfO₂ with an oxide layer of 50% Sr and 50% Y", "family": "dipole layers between amorphous silica and largely crystalline hafnia", "design": {"dopant": "Sr", "codopant": "Y", "share": 50}, "added_cations_1e14_per_cm2": {"Sr": 3.63, "Y": 3.63}, "method": "Learned potentials made this structure. NEP89 quenched the two films, and PET-MAD relaxed them, and then, with every mass set to 25 u, melted the middle of the stack at 5000 K, held it at 3200 K for 4.5 ps, cooled it to 1400 K in 9 ps and then to 100 K, and relaxed it. r²SCAN at 500 eV (PAW, Γ point, dipole correction) then relaxed it for up to 12 steps, towards 0.12 eV/Å. Atoms tagged 0 stayed where the potentials put them, and those tagged 2 moved as one body. The undoped stacks' and crystalline oxides' values were calculated beforehand in the DFT code, with the same PAW files. A threshold shift is the vacuum step of a blank, which is the same stack with a layer of HfO₂, less this stack's.", "check_against_measurements": "This method missed its check: for six elements, differences between mean shifts were 0.32 V off, where 0.25 was allowed and predicting no change gives 0.44. That supports a large change's direction, and not its size. The other quantities are unchecked. Measured with Sr alone, in other stacks: the most negative of five caps of unknown dose (Kirsch et al., Applied Physics Letters, 2008), whose shifts were 0.25 to 0.6 V in size (Sivasubramani et al., VLSI Symposium 2007). Measured with Y alone, in other stacks: −0.14 V for 0.1 nm of its oxide, and −0.22 V for 0.7 nm (Zheng et al., IEEE Transactions on Electron Devices, 2022).", "limits": "There is no silicon channel, gate metal or fixed charge, and the layer was put at the interface by hand. The potentials have no explicit long-range electrostatics. PET-MAD's energies favour large dipoles more than r²SCAN's do, so it probably exaggerates differences between layers. The slab's free faces can set its gap. The melt's height is fixed by an assumed volume for each oxide, which the added thickness mostly repeats.", "note": "This is one small glass. Its step scatters from glass to glass by 0.6 to 1.2 V, depending on the layer, so only the mean of many is a prediction. A state's shares are as the DFT code divides it among the atoms, and another division would give other shares.", "zero_of_the_shifts": "The blank only adds HfO₂ to HfO₂, which should shift nothing, yet its vacuum step lies 0.26 ± 0.05 V from that of the stack with no layer, for an unknown cause. So the zero of these shifts is unsure by about that much, and those from the blank were mostly more negative than the measured ones.", "threshold_shift_of_all_cells_V": {"mean": -0.611, "standard_error": 0.078, "cells": 128, "mean_from_the_stack_with_no_layer": -0.346}, "r2SCAN": {"vacuum_step_hafnia_less_silica_eV": -1.088, "slab_gap_eV": 3.708, "highest_filled_state_shares": {"O": 0.94, "Si": 0.02, "Hf": 0.01, "Sr": 0.01, "Y": 0.03}, "lowest_empty_state_shares": {"O": 0.4, "Si": 0.0, "Hf": 0.6, "Sr": 0.0, "Y": 0.0}, "threshold_shift_V": -0.856, "largest_force_left_eV_per_angstrom": 0.108, "dopants": {"Sr": {"effective_coordination_number": 5.42, "oxygen_bond_angstrom": 2.524, "share_of_its_oxygens_on_Si": 0.56, "share_of_its_oxygens_on_Hf": 0.5}, "Y": {"effective_coordination_number": 4.7, "oxygen_bond_angstrom": 2.226, "share_of_its_oxygens_on_Si": 0.39, "share_of_its_oxygens_on_Hf": 0.56}}, "Si_O_Si_bridges": 43, "oxygens_on_one_Si": 10, "O_O_bonds": 0}, "structure_from_the_learned_potentials": {"cell_angstrom": [10.5, 10.5, 29.0], "elements": "O O O O O Si Si O Si Si Si Si O O O O O O Si O O O Si O Si Si O Si Si O O O O O O Si O O O O Si O O O O Si Si Si O O O Si Si Si O O O O O O O Si O O O Si O O Si Si O O Hf Hf O Hf Hf O Hf O O O O O Hf O O O O Hf O O Hf Hf Hf Hf Hf O Hf O O Hf Hf O O O O O O O O Hf O O Hf O Hf O O O O O Hf O O Hf O O O O O Hf O O O O Hf O Hf O O O Hf O O O Sr O O Sr Y O O Y Sr Y Sr O O O O Y", "tags": "111000101010110100111100010011000101110011101011010100111101110001110000212121122211121111122121111122212111222222222221211111122122211121121222111111111111111111", "positions_angstrom": [[7.496, 0.779, 9.82], [1.065, 7.821, 9.479], [0.873, 8.693, 11.964], [3.056, 2.138, 5.242], [9.836, 2.84, 7.534], [6.588, 8.017, 8.491], [7.704, 6.756, 10.838], [6.633, 6.939, 7.287], [2.613, 8.222, 9.206], [5.746, 5.693, 6.799], [6.436, 3.094, 13.394], [9.728, 3.36, 5.98], [8.986, 6.452, 9.871], [6.877, 5.452, 11.399], [7.892, 8.933, 8.336], [2.706, 0.566, 11.226], [4.562, 0.267, 6.409], [6.863, 2.815, 7.474], [8.315, 8.426, 13.47], [1.602, 2.938, 11.85], [6.698, 2.095, 12.078], [6.54, 7.512, 10.006], [1.737, 2.535, 6.075], [1.404, 1.349, 7.151], [3.181, 6.99, 6.654], [0.162, 6.461, 9.809], [0.522, 5.616, 8.484], [4.098, 9.515, 7.276], [10.224, 9.744, 11.852], [4.251, 9.278, 12.832], [2.936, 9.624, 8.427], [5.341, 8.984, 8.165], [10.031, 4.957, 6.105], [0.191, 0.827, 11.974], [1.696, 6.51, 6.253], [1.384, 1.502, 11.12], [3.366, 8.542, 10.629], [5.486, 6.837, 13.282], [3.284, 7.019, 8.289], [5.412, 4.876, 8.16], [3.862, 9.931, 11.377], [0.722, 1.732, 9.623], [9.17, 9.738, 13.096], [1.871, 3.975, 6.844], [2.286, 4.95, 13.548], [6.883, 3.196, 5.88], [5.348, 5.616, 12.147], [1.62, 3.496, 13.44], [3.531, 8.483, 6.153], [4.047, 5.934, 11.344], [0.426, 2.668, 5.119], [5.299, 8.402, 13.756], [5.512, 3.273, 8.274], [0.095, 1.511, 8.107], [8.256, 7.534, 12.106], [8.866, 7.556, 14.671], [0.575, 5.783, 11.197], [0.074, 3.601, 13.939], [6.562, 4.777, 5.75], [5.194, 0.196, 10.851], [9.417, 9.639, 10.408], [8.54, 10.173, 9.173], [9.449, 0.382, 8.009], [4.343, 6.039, 6.074], [8.344, 2.953, 5.272], [6.24, 1.419, 10.644], [5.609, 2.65, 9.768], [6.804, 9.001, 13.764], [0.892, 5.282, 6.945], [4.426, 1.811, 6.032], [4.299, 2.592, 7.456], [5.72, 2.302, 5.184], [7.36, 1.659, 23.45], [0.382, 2.711, 19.725], [2.107, 0.516, 23.87], [0.344, 7.916, 19.697], [3.859, 1.666, 23.45], [7.429, 3.74, 18.143], [9.125, 0.11, 18.546], [2.104, 5.77, 23.878], [0.357, 2.919, 21.871], [9.107, 8.209, 23.819], [5.623, 9.022, 20.1], [0.301, 1.357, 18.008], [3.788, 2.614, 19.701], [5.612, 0.516, 23.873], [2.524, 6.072, 16.64], [8.975, 2.079, 15.999], [3.602, 9.125, 18.078], [7.343, 2.531, 19.77], [9.172, 1.504, 20.014], [0.354, 5.445, 22.063], [3.855, 6.92, 23.448], [2.039, 0.1, 18.343], [9.108, 9.577, 22.341], [5.636, 4.999, 18.325], [7.496, 7.987, 19.733], [7.215, 6.366, 18.534], [9.141, 5.296, 18.498], [0.267, 9.306, 18.267], [9.105, 5.768, 23.881], [0.356, 1.662, 23.451], [5.608, 9.58, 22.345], [5.554, 1.507, 19.976], [5.607, 5.772, 23.877], [2.069, 9.346, 20.184], [9.152, 6.802, 20.012], [5.662, 4.042, 20.167], [7.36, 0.194, 22.053], [5.606, 2.958, 23.825], [9.108, 2.954, 23.833], [2.106, 9.583, 22.341], [2.104, 8.211, 23.814], [0.356, 8.171, 21.861], [7.358, 6.916, 23.45], [0.356, 0.198, 22.055], [9.107, 4.326, 22.358], [7.366, 2.917, 21.872], [5.603, 8.212, 23.82], [2.08, 6.807, 19.839], [3.858, 8.172, 21.862], [2.12, 4.05, 20.21], [2.068, 5.353, 18.414], [1.808, 10.399, 16.311], [2.032, 1.529, 19.919], [7.699, 3.529, 15.919], [0.447, 4.049, 18.181], [7.362, 8.166, 21.863], [3.856, 5.444, 22.065], [4.508, 6.543, 18.818], [3.86, 0.198, 22.057], [5.607, 4.332, 22.355], [2.109, 2.957, 23.825], [7.408, 1.139, 18.22], [9.122, 4.049, 20.168], [5.976, 4.97, 16.352], [0.355, 6.918, 23.447], [0.245, 6.541, 18.103], [3.725, 8.05, 19.776], [9.106, 0.511, 23.871], [9.056, 9.35, 20.203], [7.359, 5.444, 22.064], [2.104, 4.33, 22.354], [3.859, 2.919, 21.868], [5.274, 4.187, 12.976], [7.594, 9.082, 18.05], [9.391, 3.888, 11.909], [1.861, 7.582, 14.296], [4.836, 8.392, 15.293], [0.268, 5.982, 15.195], [2.762, 8.305, 15.979], [7.818, 3.87, 13.773], [6.031, 2.532, 14.852], [5.551, 0.035, 18.354], [3.947, 4.185, 15.324], [0.547, 1.64, 15.685], [7.07, 7.227, 16.165], [2.279, 2.486, 14.533], [3.78, 3.994, 18.139], [3.751, 1.266, 18.113], [8.8, 5.162, 16.455], [2.214, 6.912, 12.31]]}, "structure_after_r2SCAN": {"cell_angstrom": [10.5, 10.5, 29.0], "elements": "O O O O O Si Si O Si Si Si Si O O O O O O Si O O O Si O Si Si O Si Si O O O O O O Si O O O O Si O O O O Si Si Si O O O Si Si Si O O O O O O O Si O O O Si O O Si Si O O Hf Hf O Hf Hf O Hf O O O O O Hf O O O O Hf O O Hf Hf Hf Hf Hf O Hf O O Hf Hf O O O O O O O O Hf O O Hf O Hf O O O O O Hf O O Hf O O O O O Hf O O O O Hf O Hf O O O Hf O O O Sr O O Sr Y O O Y Sr Y Sr O O O O Y", "tags": "111000101010110100111100010011000101110011101011010100111101110001110000212121122211121111122121111122212111222222222221211111122122211121121222111111111111111111", "positions_angstrom": [[7.464, 0.755, 9.723], [1.035, 7.846, 9.414], [0.881, 8.589, 11.903], [3.056, 2.138, 5.242], [9.836, 2.84, 7.534], [6.588, 8.017, 8.491], [7.704, 6.766, 10.821], [6.633, 6.939, 7.287], [2.596, 8.219, 9.19], [5.746, 5.693, 6.799], [6.394, 2.942, 13.269], [9.728, 3.36, 5.98], [8.968, 6.492, 9.823], [6.914, 5.421, 11.346], [7.892, 8.933, 8.336], [2.71, 0.5, 11.221], [4.562, 0.267, 6.409], [6.863, 2.815, 7.474], [8.31, 8.366, 13.49], [1.561, 2.876, 11.751], [6.707, 1.983, 11.964], [6.531, 7.532, 10.016], [1.737, 2.535, 6.075], [1.404, 1.349, 7.151], [3.181, 6.99, 6.654], [0.14, 6.488, 9.774], [0.522, 5.616, 8.484], [4.098, 9.515, 7.276], [10.243, 9.652, 11.858], [4.264, 9.208, 12.811], [2.936, 9.624, 8.427], [5.341, 8.984, 8.165], [10.031, 4.957, 6.105], [0.237, 0.72, 12.018], [1.696, 6.51, 6.253], [1.374, 1.418, 11.107], [3.357, 8.481, 10.609], [5.561, 6.762, 13.229], [3.284, 7.019, 8.289], [5.412, 4.876, 8.16], [3.858, 9.856, 11.357], [0.689, 1.643, 9.626], [9.271, 9.635, 13.186], [1.871, 3.975, 6.844], [2.443, 4.722, 13.461], [6.883, 3.196, 5.88], [5.378, 5.539, 12.101], [1.474, 3.458, 13.316], [3.531, 8.483, 6.153], [4.093, 5.884, 11.286], [0.426, 2.668, 5.119], [5.333, 8.331, 13.704], [5.512, 3.273, 8.274], [0.095, 1.511, 8.107], [8.285, 7.513, 12.095], [8.773, 7.455, 14.694], [0.541, 5.752, 11.128], [-0.038, 3.9, 13.611], [6.562, 4.777, 5.75], [5.177, 0.108, 10.777], [9.372, 9.64, 10.445], [8.546, 10.162, 9.164], [9.449, 0.382, 8.009], [4.343, 6.039, 6.074], [8.344, 2.953, 5.272], [6.205, 1.339, 10.555], [5.574, 2.613, 9.746], [6.807, 8.996, 13.672], [0.892, 5.282, 6.945], [4.426, 1.811, 6.032], [4.299, 2.592, 7.456], [5.72, 2.302, 5.184], [7.247, 1.073, 23.251], [0.262, 2.164, 19.517], [1.994, -0.07, 23.671], [0.237, 7.385, 19.498], [3.746, 1.08, 23.251], [7.337, 3.224, 17.937], [9.018, -0.44, 18.347], [1.991, 5.184, 23.679], [0.243, 2.333, 21.672], [8.994, 7.623, 23.62], [5.516, 8.473, 19.906], [0.175, 0.816, 17.785], [3.692, 2.07, 19.494], [5.498, -0.07, 23.674], [2.463, 5.63, 16.501], [8.971, 1.721, 15.685], [3.508, 8.615, 17.929], [7.24, 1.978, 19.557], [9.062, 0.939, 19.814], [0.241, 4.859, 21.864], [3.742, 6.334, 23.249], [1.929, -0.417, 18.173], [8.994, 8.991, 22.142], [5.524, 4.475, 18.151], [7.383, 7.455, 19.553], [7.074, 5.834, 18.404], [9.033, 4.78, 18.346], [0.167, 8.766, 18.049], [8.992, 5.182, 23.682], [0.243, 1.076, 23.252], [5.495, 8.994, 22.146], [5.462, 0.943, 19.749], [5.494, 5.186, 23.678], [1.945, 8.801, 19.987], [9.05, 6.26, 19.822], [5.549, 3.464, 19.963], [7.246, -0.392, 21.854], [5.493, 2.372, 23.626], [8.995, 2.368, 23.634], [1.993, 8.997, 22.142], [1.99, 7.625, 23.614], [0.243, 7.585, 21.662], [7.244, 6.33, 23.251], [0.243, -0.388, 21.856], [8.993, 3.74, 22.159], [7.253, 2.331, 21.673], [5.49, 7.626, 23.62], [1.967, 6.271, 19.663], [3.744, 7.586, 21.662], [2.024, 3.498, 20.006], [1.968, 4.83, 18.241], [1.777, 9.885, 16.133], [1.917, 0.99, 19.72], [7.645, 3.123, 15.759], [0.321, 3.542, 18.024], [7.248, 7.58, 21.664], [3.743, 4.858, 21.866], [4.378, 5.992, 18.661], [3.747, -0.388, 21.858], [5.494, 3.746, 22.156], [1.996, 2.371, 23.626], [7.325, 0.619, 17.972], [8.993, 3.479, 19.978], [5.852, 4.54, 16.195], [0.242, 6.332, 23.248], [0.148, 6.021, 17.917], [3.614, 7.509, 19.598], [8.992, -0.075, 23.672], [8.958, 8.794, 20.001], [7.246, 4.858, 21.865], [1.991, 3.744, 22.155], [3.746, 2.333, 21.669], [5.287, 4.084, 12.868], [7.482, 8.539, 17.864], [9.231, 3.914, 11.725], [1.761, 7.314, 14.204], [4.869, 8.226, 15.241], [0.129, 5.799, 15.183], [2.793, 7.855, 15.864], [7.76, 3.693, 13.696], [5.952, 2.233, 14.643], [5.456, -0.516, 18.12], [3.825, 3.694, 15.223], [0.441, 0.962, 15.389], [6.948, 6.744, 16.016], [1.869, 2.288, 14.408], [3.676, 3.458, 17.928], [3.649, 0.737, 17.916], [8.674, 4.782, 16.311], [2.208, 6.717, 12.254]]}, "run_times": ["melt and quench of 2 cells with the learned potential PET-MAD, 64 runs (162 atoms): 1,998 to 7,492 s each on 4 vCPUs (AMD EPYC, Intel Xeon).", "r²SCAN relaxation, 128 runs (162 atoms): 122 to 1,138 s each on 16 vCPUs (AMD EPYC, Intel Xeon).", "HSE06 single point, 4 runs (162 atoms): 464 to 1,174 s each on 16 vCPUs (AMD EPYC, Intel Xeon)."]}